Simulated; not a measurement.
{"formula": "Cs2ThW3O12", "space_group": "R-3m", "property": "relaxed structure and formation energy", "method": {"name": "r²SCAN", "program": "our DFT code", "known_error": "On oxides and halides in our tests, it missed measured formation enthalpies by 0.07 eV per atom and volumes by 1% on average. Its competing phases and elements may have used any of our builds. Put on one zero, their energies agreed within 0.13 meV per atom in nine of ten, but about one magnetic run in fifty ended in another state."}, "notes": ["A learned potential took the relaxation's first steps, and DFT finished it. No distortion of lower symmetry was looked for, except any that an order of spins or orbitals brings, so the crystal may be unstable against one.", "The values with spin–orbit coupling rest on a further run, with no atom moved. All the others leave it out. In our tests on ThN and ThTe, the coupling raised the formation energy by 0.01 eV per atom in our DFT code, but by 0.06 and 0.03 in VASP.", "The hull is built from a list of measured and predicted phases of these elements, in the same method. Most of those were relaxed by a learned potential and then loosely by DFT, which in a few left the potential's cell as it was.", "In our tests the cohesive energies of 22 transition metals missed by 0.4 eV per atom on average, and a compound carries its elements' errors in proportion.", "In our tests the cohesive energies of Th to Cm missed by up to 1 eV per atom.", "A label such as O1 counts that element's sites, in the structure's order.", "The formation energy is relative to bcc Cs, fcc Th, bcc W and O₂ molecules.", "Our list of phases has no other structure of this formula, so none was compared.", "Thorium has no stable isotope, so this crystal is radioactive.", "The gap in r²SCAN is typically 20 to 30% too narrow, by our tests.", "With spin–orbit coupling a gap in r²SCAN is usually too narrow, so it needn't be nearer the real one than the gap without."], "values": {"formation_energy_eV_per_atom": -2.641, "energy_above_hull_meV_per_atom": 60, "cohesive_energy_eV_per_atom": 6.27, "band_gap_eV": 2.53, "gap_is_direct": true, "least_direct_gap_eV": 2.53, "density_g_per_cm3": 6.79, "volume_Å3_per_atom": 16.86, "magnetic_order": "none", "formation_energy_with_spin_orbit_eV_per_atom": -2.632, "band_gap_with_spin_orbit_eV": 2.22, "least_direct_gap_with_spin_orbit_eV": 2.22, "dimensions_of_bonding": 3, "is_polar": false, "nearest_neighbours_Å": {"W–O": 1.88, "Th–O": 2.3, "Cs–O": 3.31}, "neighbours": {"Cs": "15 O at 3.31 to 3.73 Å [3 more O at 4.26 Å]", "Th": "6 O at 2.30 Å [ThO₆ octahedron]", "W": "6 O (2 at 1.88 and 4 at 1.92 Å) [WO₆ octahedron]", "O1": "2 W at 1.92 Å (148° apart) and 2 Cs at 3.41 and 3.65 Å", "O2": "1 W at 1.88 Å, 1 Th at 2.30 Å and 3 Cs (1 at 3.31 and 2 at 3.73 Å)"}, "shortest_distances_of_other_pairs_Å": {"W–W": 3.7, "Th–W": 3.85}, "lowest_mixture_of_other_formulas": [{"formula": "Cs6W11O36", "space_group": "R-3c", "share_of_atoms": 0.736, "formation_energy_eV_per_atom": -2.405}, {"formula": "ThO2", "space_group": "Fm-3m", "share_of_atoms": 0.167, "formation_energy_eV_per_atom": -4.194, "structure_is_from": "the Materials Project"}, {"formula": "Cs2WO4", "space_group": "Pnma", "share_of_atoms": 0.097, "formation_energy_eV_per_atom": -2.377, "structure_is_from": "the Materials Project"}], "energy_above_that_mixture_meV_per_atom": 60}, "structure": {"cell": {"a": 7.394, "c": 19.232}, "sites": [["Cs", "6c", 0, 0, 0.3824], ["Th", "3a", 0, 0, 0], ["W", "9d", 0.5, 0, 0.5], ["O", "18h", 0.1218, 0.8782, 0.1763], ["O", "18h", 0.1463, 0.8537, 0.9304]], "relaxed_in": "r²SCAN", "before_relaxation": {"source": "a calculated one from the Alexandria database", "space_group": "R-3m", "cell": {"a": 7.511, "c": 19.527}, "sites": [["Cs", "6c", 0, 0, 0.3789], ["Th", "3a", 0, 0, 0], ["W", "9d", 0.5, 0, 0.5], ["O", "18h", 0.1226, 0.8774, 0.1778], ["O", "18h", 0.1435, 0.8565, 0.9304]]}}, "notes_on_the_results": {"notes": ["Through its 6 O, Th shares corners with 6 W. Through its 6 O, W shares corners with 2 Th and 4 W (W–O–W 148°). That count leaves out Cs.", "No moments survive from a start with parallel spins.", "The band gap is direct, at the zone-boundary point k = (0, 0, 1.5). The conduction bands are as low at Γ, to within 0.01 eV. Here k is in the reciprocal axes of the conventional cell."]}, "run_times": {"relaxation_and_ground_state": ["The learned potential PET-MAD, first guess at the structure, which DFT may not use (18 atoms): 15 s on 4 vCPUs (AMD EPYC).", "Our DFT code, r²SCAN single point, 3 runs (18 atoms): from 5 s (25 k-points) to 21 s (3×3×3 k-mesh, spin-polarised) on 4 vCPUs (Intel Xeon), summing to 37 s.", "Our DFT code, r²SCAN relaxation (18 atoms, 3×3×3 k-mesh, 5 steps): 9 s on 4 vCPUs (Intel Xeon).", "Our DFT code, r²SCAN single point with band energies, 2 runs (18 atoms, 3×3×3 k-mesh): 9 s (bands at 6 k-points) and 16 s (bands at 33 k-points) on 4 vCPUs (Intel Xeon).", "Our DFT code, r²SCAN+SOC single point with band energies, 2 runs (18 atoms, 25 k-points): 13 s (with a search for the band edges over many further k-points) and 16 s (bands at 10 k-points) on 16 vCPUs (Intel Xeon).", "Together these used 13 vCPU-minutes."]}}